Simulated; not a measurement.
{"material": "Pt₅Ga₃ on Ge(111)", "family": "metallic compounds on silicon and germanium", "design": {"semiconductor": "Ge", "face": "(111)", "contact": "Pt5Ga3"}, "name": "Pt₅Ga₃ on Ge(111)", "semiconductor": "Ge", "semiconductor_face": "(111)", "contact": "Pt5Ga3", "contact_structure": "relaxed from COD 1523253", "contact_space_group": "Cmmm", "spin": "none, so any magnetic order is left out", "terminating_element": null, "segregated_element": null, "method": "Periodic cells of alternating semiconductor and contact, each with two interfaces and its own orientation of the contact, which takes the strain. The learned potential PET-MAD chose each cell's endings and arrangement. Our DFT code then relaxed all but the semiconductor's middle in r²SCAN (PAW, 480 eV). A barrier joins r²SCAN's Fermi level to the bulk's HSE06 band edges through the electrostatic potential in that middle, with spin–orbit coupling in the valence edge. It and the interface energy are means of the cell's two interfaces. The interface energy is against the bulk semiconductor and the strained contact, whose strain energy is the learned potential's, at the chemical potentials given, which are in the middle of any range that is left free, and against the pure element for any added atoms. That with no reservoir has each cell at the potentials that favour it least, of those that the two crystals allow. A relaxation has settled once its forces are under 0.12 eV/Å and the next step promises under 0.03 eV, or once they are under 0.35 eV/Å and two steps have gained under 0.03 eV.", "check_against_measurements": {"summary": "This method failed its comparison with measurements on such contacts. Against published barriers of 12 compound contacts on Si and Ge, half of them sputtered nitrides and most with one reading, it was 0.30 eV off (root mean square). The difference between two contacts was 0.36 eV off, which is worse than the 0.26 eV of predicting none, and had the right sign in only 7 of 18 pairs that differ by 0.2 eV or more. Three of the nitrides, including the worst miss, had an amorphous layer at the interface, which the calculation lacks, but it fails without them too. SiGe and interface energies are unchecked. So these values are this method's, and aren't known to be a real contact's.", "properties": {}}, "known_limit": "In the comparison with measurements, six of the seven contacts on Ge whose electron barriers were calculated under 0.35 eV measure 0.49 to 0.60 eV. So a low calculated electron barrier on Ge, or a high one for holes, is probably not a real contact's.", "notes": ["every interface is clean and at 0 K; the search lets the outer 3 to 4 Å of each crystal mix, which for a reactive metal can take up most or all of the contact, as that may be only 11 Å thick", "the search is short and can miss the lowest arrangement, and the barriers have no image lowering or band bending", "the k-mesh is shifted to leave out the zone's centre, so states at a band's very edge aren't sampled; a negative barrier means that the Fermi level lies in the band, and its size is rough", "VASP supplied the band edges' small steps from the k-mesh to the true extrema, and the spin–orbit shift"], "caution": "Some of these results are doubtful; see the notes after them.", "electron_barrier_eV": 0.59, "hole_barrier_eV": 0.07, "hse06_band_gap_eV": 0.65, "interface_energy_J_per_m2": 0.34, "interface_energy_with_no_reservoir_J_per_m2": 0.54, "values_are": "means over the cells", "cells_without_a_result": 0, "barrier_standard_error_eV": 0.1, "barrier_standard_error_is": "from the 0.14 eV by which such a contact's cells usually scatter", "chemical_potentials_against_the_elements_eV": {"Ge": 0.0, "Pt": -0.47, "Ga": -0.78}, "cells": [{"contact_face": "(111)", "contact_strains_percent": [4.1, -3.6], "area_angstrom2": 111.6, "formula": "Ga36Ge112Pt66", "electron_barrier_eV": 0.58, "hole_barrier_eV": 0.07, "interface_energy_J_per_m2": 0.34, "k_mesh": [4, 2, 1], "largest_force_eV_per_angstrom": 0.055, "relaxation_settled": true, "thickest_mixed_layer_angstrom": 0.0, "contact_atoms": 102, "contact_atoms_over_3.6_angstrom_from_the_semiconductors": 63, "structure_from_the_learned_potential": {"lattice_angstrom": [[0.0, 6.951, 0.0], [-16.053, 0.0, 0.0], [2.321, 2.988, 37.333]], "species": ["Pt", "Pt", "Pt", "Pt", "Pt", "Pt", "Pt", "Pt", "Pt", "Ga", "Ga", "Ga", "Ga", "Ga", "Ga", "Pt", "Ga", "Ga", "Ga", "Pt", "Pt", "Pt", "Pt", "Pt", "Pt", "Pt", "Pt", "Pt", "Pt", "Pt", "Ge", "Ge", "Ge", "Ge", "Ge", "Ge", "Ge", "Ge", "Ge", "Ge", "Ge", "Ge", "Ge", "Ge", "Ge", "Ge", "Ge", "Ge", "Ge", "Ge", "Ge", "Ge", "Ge", "Ge", "Ge", "Ge", "Ge", "Ge", "Ge", "Ge", "Ge", "Ge", "Ge", "Ge", "Ge", "Ge", "Ge", "Ge", "Ge", "Ge", "Ge", "Ge", "Ge", "Ge", "Ge", "Ge", "Ge", "Ge", "Ge", "Ge", "Ge", "Ge", "Ge", "Ge", "Ge", "Ge", "Ge", "Ge", "Ge", "Ge", "Ge", "Ge", "Ge", "Ge", "Ge", "Ge", "Ge", "Ge", "Ge", "Ge", "Ge", "Ge", "Ge", "Ge", "Ge", "Ge", "Ge", "Ge", "Ge", "Ge", "Ge", "Ge", "Ge", "Ge", "Ge", "Ge", "Ge", "Ge", "Ge", "Ge", "Ge", "Ge", "Ge", "Ge", "Ge", "Ge", "Ge", "Ge", "Ge", "Ge", "Ge", "Ge", "Ge", "Ge", "Ge", "Ge", "Ge", "Ge", "Ge", "Ge", "Ge", "Ge", "Pt", "Pt", "Pt", "Pt", "Pt", "Pt", "Pt", "Pt", "Pt", "Pt", "Ga", "Ga", "Ga", "Ga", "Ga", "Pt", "Ga", "Pt", "Ga", "Ga", "Ga", "Pt", "Pt", "Pt", "Pt", "Pt", "Pt", "Pt", "Pt", "Pt", "Pt", "Pt", "Pt", "Ga", "Ga", "Ga", "Pt", "Pt", "Pt", "Ga", "Ga", "Ga", "Ga", "Ga", "Ga", "Pt", "Pt", "Pt", "Pt", "Pt", "Pt", "Pt", "Pt", "Pt", "Pt", "Pt", "Pt", "Ga", "Ga", "Ga", "Pt", "Pt", "Pt", "Ga", "Ga", "Ga", "Ga", "Ga", "Ga", "Pt", "Pt", "Pt"], "cartesian_positions_angstrom": [[-12.952, 4.035, -15.345], [-7.593, 4.327, -15.562], [-10.246, 3.958, -15.662], [-2.35, 3.694, -15.143], [-15.692, 4.019, -15.533], [-4.976, 3.799, -15.611], [-14.178, 1.423, -14.841], [-3.092, 0.671, -14.84], [-9.218, 1.449, -14.861], [-6.665, 2.13, -14.521], [-11.647, 1.901, -14.538], [-0.706, 1.854, -14.434], [-11.361, 5.613, -14.158], [-4.859, 5.854, -14.033], [-1.164, 5.686, -14.102], [-7.372, 6.566, -13.906], [-14.284, 4.795, -13.503], [-8.817, 4.479, -13.358], [-3.909, 2.915, -13.311], [-9.829, 6.683, -12.483], [-2.098, 1.107, -12.227], [-2.965, 5.149, -12.484], [-15.484, 2.274, -12.246], [-5.581, 1.36, -12.347], [-14.043, 6.896, -12.232], [-8.363, 2.268, -12.244], [-12.574, 2.197, -12.174], [-0.09, 4.967, -11.877], [-12.054, 4.899, -11.904], [-5.781, 5.611, -11.712], [-1.79, 3.316, -11.202], [-10.41, 3.135, -11.265], [-7.74, 0.025, -11.163], [-6.381, 3.355, -11.189], [-11.81, 0.206, -11.045], [-0.138, 0.268, -11.007], [-3.882, 0.037, -10.974], [-14.07, 3.82, -10.894], [-2.011, 3.463, -8.699], [-10.076, 3.445, -8.75], [-8.001, 6.915, -8.666], [-6.064, 3.404, -8.703], [-11.985, 0.051, -8.587], [-16.046, 0.072, -8.563], [-3.981, 6.926, -8.53], [-14.058, 3.562, -8.478], [-4.043, 4.574, -7.831], [-8.053, 4.588, -7.844], [-9.974, 1.178, -7.792], [-0.058, 4.679, -7.778], [-6.02, 1.122, -7.785], [-11.997, 4.668, -7.781], [-14.012, 1.2, -7.788], [-2.001, 1.194, -7.756], [-6.02, 1.158, -5.325], [-8.027, 4.634, -5.325], [-2.007, 1.158, -5.325], [-4.013, 4.634, -5.325], [-14.047, 1.158, -5.325], [0.0, 4.634, -5.325], [-10.033, 1.158, -5.325], [-12.04, 4.634, -5.325], [-4.013, 2.317, -4.506], [-6.02, 5.793, -4.506], [0.0, 2.317, -4.506], [-2.007, 5.793, -4.506], [-12.04, 2.317, -4.506], [-14.047, 5.793, -4.506], [-8.027, 2.317, -4.506], [-10.033, 5.793, -4.506], [-4.013, 2.317, -2.048], [-6.02, 5.793, -2.048], [0.0, 2.317, -2.048], [-2.007, 5.793, -2.048], [-12.04, 2.317, -2.048], [-14.047, 5.793, -2.048], [-8.027, 2.317, -2.048], [-10.033, 5.793, -2.048], [-2.007, 3.476, -1.229], [-4.013, 6.951, -1.229], [-14.047, 3.476, -1.229], [0.0, 6.951, -1.229], [-10.033, 3.476, -1.229], [-12.04, 6.951, -1.229], [-6.02, 3.476, -1.229], [-8.027, 6.951, -1.229], [-2.007, 3.476, 1.229], [-4.013, 6.951, 1.229], [-14.047, 3.476, 1.229], [0.0, 6.951, 1.229], [-10.033, 3.476, 1.229], [-12.04, 6.951, 1.229], [-6.02, 3.476, 1.229], [-8.027, 6.951, 1.229], [0.0, 4.634, 2.048], [-2.007, 1.158, 2.048], [-12.04, 4.634, 2.048], [-14.047, 1.158, 2.048], [-8.027, 4.634, 2.048], [-10.033, 1.158, 2.048], [-4.013, 4.634, 2.048], [-6.02, 1.158, 2.048], [0.0, 4.634, 4.506], [-2.007, 1.158, 4.506], [-12.04, 4.634, 4.506], [-14.047, 1.158, 4.506], [-8.027, 4.634, 4.506], [-10.033, 1.158, 4.506], [-4.013, 4.634, 4.506], [-6.02, 1.158, 4.506], [-14.047, 5.793, 5.325], [0.0, 2.317, 5.325], [-10.033, 5.793, 5.325], [-12.04, 2.317, 5.325], [-6.02, 5.793, 5.325], [-8.027, 2.317, 5.325], [-2.007, 5.793, 5.325], [-4.013, 2.317, 5.325], [-14.039, 5.803, 7.773], [-6.029, 5.775, 7.766], [-2.042, 5.825, 7.788], [-4.037, 2.282, 7.784], [-16.02, 2.313, 7.805], [-12.041, 2.302, 7.804], [-10.052, 5.795, 7.804], [-8.017, 2.321, 7.817], [-2.018, 3.483, 8.482], [-16.052, 6.929, 8.613], [-14.026, 3.508, 8.643], [-8.023, 6.938, 8.583], [-12.05, -0.008, 8.664], [-5.99, 3.485, 8.645], [-4.085, 6.933, 8.684], [-10.036, 3.471, 8.638], [-2.027, 3.687, 10.888], [-15.857, 6.726, 11.051], [-13.973, 3.569, 11.128], [-8.061, 6.954, 11.04], [-12.095, 0.063, 11.138], [-5.65, 3.546, 11.116], [-4.548, 6.881, 11.155], [-10.201, 3.325, 11.109], [-14.075, 1.249, 12.014], [-3.658, 2.069, 12.057], [-0.818, 1.793, 11.987], [-0.021, 4.54, 12.133], [-10.021, 1.016, 12.046], [-11.948, 4.705, 12.217], [-3.65, 4.821, 12.325], [-6.418, 5.608, 12.288], [-6.474, 1.52, 12.325], [-9.255, 5.226, 12.34], [-2.312, 6.911, 12.639], [-14.075, 5.74, 13.135], [-7.738, 3.463, 13.255], [-12.741, 2.811, 13.713], [-1.845, 3.234, 13.932], [-10.19, 3.014, 13.887], [-4.943, 3.14, 14.008], [-15.267, 2.731, 14.081], [-10.974, 0.44, 14.383], [-5.795, 0.224, 14.409], [-0.096, 0.493, 14.637], [-8.295, 0.96, 14.581], [-13.52, 0.627, 14.796], [-3.431, 1.177, 14.814], [-1.817, 5.646, 14.671], [-12.556, 5.01, 15.169], [-4.394, 5.23, 15.222], [-7.164, 5.107, 15.182], [-15.316, 5.117, 15.437], [-9.838, 5.359, 15.195], [-0.995, 2.494, 16.234], [-6.28, 2.529, 16.081], [-11.709, 2.491, 16.127], [-3.449, 3.157, 16.443], [-8.86, 3.038, 16.132], [-14.221, 2.974, 16.382], [-4.714, 0.367, 17.118], [-9.992, 0.442, 17.03], [-15.337, 0.337, 17.169], [-2.086, 0.26, 16.798], [-7.41, 0.394, 16.889], [-12.725, 0.413, 17.123], [-0.496, 4.849, 17.656], [-5.772, 4.903, 17.457], [-11.106, 4.951, 17.415], [-3.054, 5.167, 18.005], [-8.392, 5.139, 17.763], [-13.644, 5.119, 17.852], [-4.795, 2.811, 18.559], [-10.105, 2.849, 18.386], [-15.45, 2.725, 18.607], [-2.1, 2.637, 18.75], [-7.444, 2.618, 18.65], [-12.75, 2.658, 18.741], [-1.223, 0.02, 19.219], [-6.473, 0.063, 19.21], [-11.704, 0.203, 19.361], [-3.798, 0.542, 19.507], [-9.104, 0.605, 19.48], [-14.436, 0.537, 19.57], [-4.848, 4.994, 20.274], [-10.109, 5.058, 20.069], [-15.427, 5.082, 20.084], [-1.987, 4.689, 20.434], [-7.49, 4.845, 20.083], [-12.741, 4.924, 20.2], [-0.658, 1.891, 20.796], [-6.162, 2.519, 20.922], [-11.525, 2.322, 21.048], [-3.455, 2.715, 21.138], [-8.937, 2.771, 21.021], [-14.113, 2.874, 21.19]]}, "structure_relaxed_in_r2scan": {"lattice_angstrom": [[0.0, 6.951, 0.0], [-16.053, 0.0, 0.0], [2.447, 2.975, 37.28]], "species": ["Pt", "Pt", "Pt", "Pt", "Pt", "Pt", "Pt", "Pt", "Pt", "Ga", "Ga", "Ga", "Ga", "Ga", "Ga", "Pt", "Ga", "Ga", "Ga", "Pt", "Pt", "Pt", "Pt", "Pt", "Pt", "Pt", "Pt", "Pt", "Pt", "Pt", "Ge", "Ge", "Ge", "Ge", "Ge", "Ge", "Ge", "Ge", "Ge", "Ge", "Ge", "Ge", "Ge", "Ge", "Ge", "Ge", "Ge", "Ge", "Ge", "Ge", "Ge", "Ge", "Ge", "Ge", "Ge", "Ge", "Ge", "Ge", "Ge", "Ge", "Ge", "Ge", "Ge", "Ge", "Ge", "Ge", "Ge", "Ge", "Ge", "Ge", "Ge", "Ge", "Ge", "Ge", "Ge", "Ge", "Ge", "Ge", "Ge", "Ge", "Ge", "Ge", "Ge", "Ge", "Ge", "Ge", "Ge", "Ge", "Ge", "Ge", "Ge", "Ge", "Ge", "Ge", "Ge", "Ge", "Ge", "Ge", "Ge", "Ge", "Ge", "Ge", "Ge", "Ge", "Ge", "Ge", "Ge", "Ge", "Ge", "Ge", "Ge", "Ge", "Ge", "Ge", "Ge", "Ge", "Ge", "Ge", "Ge", "Ge", "Ge", "Ge", "Ge", "Ge", "Ge", "Ge", "Ge", "Ge", "Ge", "Ge", "Ge", "Ge", "Ge", "Ge", "Ge", "Ge", "Ge", "Ge", "Ge", "Ge", "Ge", "Ge", "Pt", "Pt", "Pt", "Pt", "Pt", "Pt", "Pt", "Pt", "Pt", "Pt", "Ga", "Ga", "Ga", "Ga", "Ga", "Pt", "Ga", "Pt", "Ga", "Ga", "Ga", "Pt", "Pt", "Pt", "Pt", "Pt", "Pt", "Pt", "Pt", "Pt", "Pt", "Pt", "Pt", "Ga", "Ga", "Ga", "Pt", "Pt", "Pt", "Ga", "Ga", "Ga", "Ga", "Ga", "Ga", "Pt", "Pt", "Pt", "Pt", "Pt", "Pt", "Pt", "Pt", "Pt", "Pt", "Pt", "Pt", "Ga", "Ga", "Ga", "Pt", "Pt", "Pt", "Ga", "Ga", "Ga", "Ga", "Ga", "Ga", "Pt", "Pt", "Pt"], "cartesian_positions_angstrom": [[-12.967, 4.13, -15.359], [-7.618, 4.342, -15.599], [-10.261, 3.953, -15.583], [-2.365, 3.707, -15.201], [-15.71, 4.176, -15.465], [-4.984, 3.956, -15.596], [-14.297, 1.583, -14.936], [-3.176, 0.718, -14.787], [-9.412, 1.403, -14.724], [-6.652, 2.161, -14.542], [-11.807, 1.939, -14.456], [-0.783, 1.902, -14.408], [-11.352, 5.592, -14.053], [-4.898, 5.921, -13.936], [-1.276, 5.721, -14.056], [-7.429, 6.6, -13.88], [-14.242, 4.746, -13.415], [-8.776, 4.453, -13.354], [-3.948, 2.94, -13.351], [-9.818, 6.614, -12.38], [-2.073, 1.08, -12.221], [-3.014, 5.085, -12.417], [-15.421, 2.208, -12.297], [-5.572, 1.358, -12.364], [-13.997, 6.872, -12.14], [-8.357, 2.246, -12.255], [-12.531, 2.149, -11.984], [-0.126, 4.909, -11.881], [-12.041, 4.84, -11.807], [-5.769, 5.598, -11.626], [-1.812, 3.27, -11.186], [-10.355, 3.132, -11.227], [-7.709, -0.004, -11.128], [-6.386, 3.345, -11.189], [-11.779, 0.129, -10.951], [-0.13, 0.222, -11.027], [-3.876, 0.055, -10.972], [-14.134, 3.782, -10.884], [-1.993, 3.466, -8.688], [-10.045, 3.454, -8.728], [-7.976, 6.936, -8.63], [-6.044, 3.421, -8.689], [-11.972, 0.033, -8.511], [-16.05, 0.058, -8.57], [-3.981, 6.945, -8.531], [-14.052, 3.565, -8.469], [-4.024, 4.587, -7.836], [-8.033, 4.597, -7.837], [-9.957, 1.184, -7.782], [-0.05, 4.671, -7.775], [-6.0, 1.145, -7.774], [-11.984, 4.64, -7.773], [-14.02, 1.194, -7.794], [-1.995, 1.192, -7.757], [-6.02, 1.158, -5.325], [-8.027, 4.634, -5.325], [-2.007, 1.158, -5.325], [-4.013, 4.634, -5.325], [-14.047, 1.158, -5.325], [0.0, 4.634, -5.325], [-10.033, 1.158, -5.325], [-12.04, 4.634, -5.325], [-4.013, 2.317, -4.506], [-6.02, 5.793, -4.506], [0.0, 2.317, -4.506], [-2.007, 5.793, -4.506], [-12.04, 2.317, -4.506], [-14.047, 5.793, -4.506], [-8.027, 2.317, -4.506], [-10.033, 5.793, -4.506], [-4.013, 2.317, -2.048], [-6.02, 5.793, -2.048], [0.0, 2.317, -2.048], [-2.007, 5.793, -2.048], [-12.04, 2.317, -2.048], [-14.047, 5.793, -2.048], [-8.027, 2.317, -2.048], [-10.033, 5.793, -2.048], [-2.007, 3.476, -1.229], [-4.013, 6.951, -1.229], [-14.047, 3.476, -1.229], [0.0, 6.951, -1.229], [-10.033, 3.476, -1.229], [-12.04, 6.951, -1.229], [-6.02, 3.476, -1.229], [-8.027, 6.951, -1.229], [-2.007, 3.476, 1.229], [-4.013, 6.951, 1.229], [-14.047, 3.476, 1.229], [0.0, 6.951, 1.229], [-10.033, 3.476, 1.229], [-12.04, 6.951, 1.229], [-6.02, 3.476, 1.229], [-8.027, 6.951, 1.229], [0.0, 4.634, 2.048], [-2.007, 1.158, 2.048], [-12.04, 4.634, 2.048], [-14.047, 1.158, 2.048], [-8.027, 4.634, 2.048], [-10.033, 1.158, 2.048], [-4.013, 4.634, 2.048], [-6.02, 1.158, 2.048], [0.0, 4.634, 4.506], [-2.007, 1.158, 4.506], [-12.04, 4.634, 4.506], [-14.047, 1.158, 4.506], [-8.027, 4.634, 4.506], [-10.033, 1.158, 4.506], [-4.013, 4.634, 4.506], [-6.02, 1.158, 4.506], [-14.047, 5.793, 5.325], [0.0, 2.317, 5.325], [-10.033, 5.793, 5.325], [-12.04, 2.317, 5.325], [-6.02, 5.793, 5.325], [-8.027, 2.317, 5.325], [-2.007, 5.793, 5.325], [-4.013, 2.317, 5.325], [-14.027, 5.793, 7.77], [-6.024, 5.77, 7.759], [-2.05, 5.819, 7.789], [-4.022, 2.284, 7.789], [-16.021, 2.316, 7.799], [-12.033, 2.293, 7.803], [-10.047, 5.786, 7.794], [-7.997, 2.314, 7.813], [-2.005, 3.479, 8.493], [-16.051, 6.925, 8.564], [-14.025, 3.486, 8.613], [-8.02, 6.927, 8.552], [-12.034, -0.023, 8.651], [-5.976, 3.476, 8.637], [-4.088, 6.926, 8.673], [-10.019, 3.456, 8.608], [-2.026, 3.705, 10.902], [-15.799, 6.734, 10.992], [-14.004, 3.518, 11.096], [-8.065, 6.948, 10.991], [-12.06, -0.011, 11.126], [-5.662, 3.535, 11.11], [-4.566, 6.872, 11.127], [-10.19, 3.301, 11.092], [-14.037, 1.191, 12.008], [-3.69, 2.073, 12.041], [-0.852, 1.755, 11.926], [0.024, 4.558, 12.105], [-10.013, 1.004, 12.031], [-11.978, 4.626, 12.191], [-3.671, 4.804, 12.354], [-6.436, 5.618, 12.227], [-6.529, 1.54, 12.349], [-9.272, 5.228, 12.337], [-2.366, 6.92, 12.599], [-14.049, 5.74, 13.17], [-7.726, 3.502, 13.264], [-12.734, 2.789, 13.741], [-1.872, 3.253, 13.87], [-10.181, 3.01, 13.891], [-4.966, 3.16, 14.014], [-15.29, 2.705, 14.012], [-10.948, 0.503, 14.406], [-5.764, 0.199, 14.372], [-0.083, 0.489, 14.653], [-8.285, 0.957, 14.598], [-13.514, 0.646, 14.829], [-3.432, 1.196, 14.778], [-1.813, 5.673, 14.619], [-12.559, 4.994, 15.141], [-4.362, 5.225, 15.286], [-7.16, 5.14, 15.201], [-15.328, 5.089, 15.408], [-9.843, 5.388, 15.162], [-1.031, 2.483, 16.178], [-6.349, 2.578, 16.099], [-11.688, 2.504, 16.17], [-3.491, 3.117, 16.455], [-8.89, 3.059, 16.155], [-14.236, 2.926, 16.324], [-4.752, 0.433, 17.084], [-10.014, 0.418, 17.057], [-15.322, 0.298, 17.16], [-2.118, 0.23, 16.736], [-7.426, 0.403, 16.885], [-12.73, 0.399, 17.14], [-0.551, 4.815, 17.614], [-5.789, 4.902, 17.482], [-11.079, 4.903, 17.403], [-3.125, 5.209, 17.988], [-8.42, 5.148, 17.773], [-13.639, 5.071, 17.75], [-4.767, 2.81, 18.602], [-10.08, 2.802, 18.441], [-15.416, 2.697, 18.549], [-2.063, 2.722, 18.729], [-7.42, 2.616, 18.722], [-12.741, 2.64, 18.754], [-1.239, 0.043, 19.125], [-6.51, 0.009, 19.186], [-11.72, 0.164, 19.355], [-3.794, 0.535, 19.472], [-9.098, 0.568, 19.524], [-14.487, 0.544, 19.635], [-4.93, 4.954, 20.287], [-10.123, 5.027, 20.082], [-15.423, 5.075, 19.953], [-1.965, 4.806, 20.411], [-7.533, 4.815, 20.125], [-12.806, 4.943, 20.112], [-0.726, 1.902, 20.789], [-6.094, 2.548, 20.968], [-11.565, 2.36, 21.064], [-3.324, 2.847, 21.177], [-8.958, 2.752, 21.078], [-14.162, 2.914, 21.16]]}}, {"contact_face": "(111)", "contact_strains_percent": [4.1, -3.6], "area_angstrom2": 111.6, "formula": "Ga36Ge118Pt66", "electron_barrier_eV": 0.59, "hole_barrier_eV": 0.07, "interface_energy_J_per_m2": 0.34, "k_mesh": [4, 2, 1], "largest_force_eV_per_angstrom": 0.053, "relaxation_settled": true, "thickest_mixed_layer_angstrom": 2.5, "contact_atoms": 102, "contact_atoms_over_3.6_angstrom_from_the_semiconductors": 61, "structure_from_the_learned_potential": {"lattice_angstrom": [[0.0, 6.951, 0.0], [-16.053, 0.0, 0.0], [3.242, -2.364, 38.318]], "species": ["Pt", "Pt", "Pt", "Pt", "Pt", "Pt", "Pt", "Ga", "Pt", "Pt", "Ga", "Ga", "Pt", "Ga", "Ga", "Ga", "Pt", "Ga", "Ga", "Ga", "Pt", "Pt", "Ge", "Pt", "Ge", "Pt", "Pt", "Pt", "Pt", "Ge", "Pt", "Pt", "Ge", "Ge", "Ge", "Ge", "Ge", "Ge", "Ge", "Pt", "Ge", "Ge", "Ge", "Ge", "Ge", "Ge", "Ge", "Ge", "Ge", "Ge", "Ge", "Ge", "Ge", "Ge", "Ge", "Ge", "Ge", "Ge", "Ge", "Ge", "Ge", "Ge", "Ge", "Ge", "Ge", "Ge", "Ge", "Ge", "Ge", "Ge", "Ge", "Ge", "Ge", "Ge", "Ge", "Ge", "Ge", "Ge", "Ge", "Ge", "Ge", "Ge", "Ge", "Ge", "Ge", "Ge", "Ge", "Ge", "Ge", "Ge", "Ge", "Ge", "Ge", "Ge", "Ge", "Ge", "Ge", "Ge", "Ge", "Ge", "Ge", "Ge", "Ge", "Ge", "Ge", "Ge", "Ge", "Ge", "Ge", "Ge", "Ge", "Ge", "Ge", "Ge", "Ge", "Ge", "Ge", "Ge", "Ge", "Ge", "Ge", "Ge", "Ge", "Ge", "Ge", "Ge", "Ge", "Ge", "Ge", "Ge", "Ge", "Ge", "Ge", "Ge", "Ge", "Ge", "Ge", "Ge", "Ge", "Ge", "Ge", "Ge", "Ge", "Ge", "Ge", "Ge", "Ge", "Ge", "Pt", "Pt", "Pt", "Pt", "Pt", "Pt", "Pt", "Pt", "Pt", "Pt", "Pt", "Ga", "Ga", "Ga", "Pt", "Ga", "Ga", "Ga", "Ga", "Ga", "Ga", "Pt", "Pt", "Pt", "Pt", "Pt", "Pt", "Pt", "Pt", "Pt", "Pt", "Pt", "Pt", "Ga", "Ga", "Ga", "Ga", "Ga", "Ga", "Pt", "Pt", "Pt", "Ga", "Ga", "Ga", "Pt", "Pt", "Pt", "Pt", "Pt", "Pt", "Pt", "Pt", "Pt", "Pt", "Pt", "Pt", "Ga", "Ga", "Ga", "Ga", "Ga", "Ga", "Pt", "Pt", "Pt", "Ga", "Ga", "Ga", "Pt", "Pt", "Pt"], "cartesian_positions_angstrom": [[-1.691, 0.924, -16.477], [-7.023, 0.897, -16.547], [-15.042, 1.06, -16.479], [-12.367, 0.856, -16.533], [-9.699, 1.204, -16.296], [-4.35, 1.037, -16.35], [-0.158, 3.697, -15.812], [-13.489, 3.211, -15.621], [-5.137, 3.622, -15.61], [-10.859, 3.922, -15.581], [-2.712, 3.079, -15.448], [-8.284, 3.196, -15.333], [-6.94, 5.542, -14.944], [-13.373, 6.22, -14.834], [-9.513, 5.94, -14.79], [-4.276, 5.912, -14.763], [-1.677, 5.827, -14.552], [-0.393, 1.066, -14.324], [-11.25, 1.618, -14.342], [-5.653, 1.584, -14.198], [-7.993, 0.921, -13.943], [-13.954, 1.497, -13.85], [-15.726, 4.736, -13.64], [-3.366, 0.808, -13.259], [-11.693, 4.763, -13.245], [-1.474, 3.106, -13.211], [-7.336, 3.512, -13.002], [-4.374, 3.39, -12.74], [-10.297, 6.868, -12.603], [-5.825, 5.428, -12.626], [-13.982, 5.822, -12.341], [-11.979, 2.496, -12.082], [-1.92, 6.157, -12.041], [-15.576, 2.17, -11.972], [-8.706, 1.789, -11.75], [-8.758, 5.141, -11.737], [-2.57, 3.924, -11.184], [-4.606, 0.508, -11.151], [-12.278, 0.204, -11.146], [-7.172, 6.948, -11.112], [-13.863, 3.679, -11.079], [-15.819, 6.885, -11.037], [-6.01, 2.626, -10.982], [-10.193, 3.407, -10.731], [-7.911, 6.938, -8.766], [-2.061, 3.508, -8.746], [-4.018, 0.03, -8.715], [-12.009, 0.015, -8.674], [-6.038, 3.409, -8.614], [-14.042, 3.508, -8.612], [-16.008, 0.015, -8.602], [-10.054, 3.452, -8.352], [-2.004, 1.183, -7.853], [-4.037, 4.649, -7.834], [-0.031, 4.636, -7.815], [-9.967, 1.075, -7.793], [-7.997, 4.658, -7.788], [-13.997, 1.175, -7.784], [-12.077, 4.682, -7.749], [-5.99, 1.13, -7.731], [-6.02, 1.158, -5.325], [-8.027, 4.634, -5.325], [-2.007, 1.158, -5.325], [-4.013, 4.634, -5.325], [-14.047, 1.158, -5.325], [0.0, 4.634, -5.325], [-10.033, 1.158, -5.325], [-12.04, 4.634, -5.325], [-4.013, 2.317, -4.506], [-6.02, 5.793, -4.506], [0.0, 2.317, -4.506], [-2.007, 5.793, -4.506], [-12.04, 2.317, -4.506], [-14.047, 5.793, -4.506], [-8.027, 2.317, -4.506], [-10.033, 5.793, -4.506], [-4.013, 2.317, -2.048], [-6.02, 5.793, -2.048], [0.0, 2.317, -2.048], [-2.007, 5.793, -2.048], [-12.04, 2.317, -2.048], [-14.047, 5.793, -2.048], [-8.027, 2.317, -2.048], [-10.033, 5.793, -2.048], [-2.007, 3.476, -1.229], [-4.013, 6.951, -1.229], [-14.047, 3.476, -1.229], [0.0, 6.951, -1.229], [-10.033, 3.476, -1.229], [-12.04, 6.951, -1.229], [-6.02, 3.476, -1.229], [-8.027, 6.951, -1.229], [-2.007, 3.476, 1.229], [-4.013, 6.951, 1.229], [-14.047, 3.476, 1.229], [0.0, 6.951, 1.229], [-10.033, 3.476, 1.229], [-12.04, 6.951, 1.229], [-6.02, 3.476, 1.229], [-8.027, 6.951, 1.229], [0.0, 4.634, 2.048], [-2.007, 1.158, 2.048], [-12.04, 4.634, 2.048], [-14.047, 1.158, 2.048], [-8.027, 4.634, 2.048], [-10.033, 1.158, 2.048], [-4.013, 4.634, 2.048], [-6.02, 1.158, 2.048], [0.0, 4.634, 4.506], [-2.007, 1.158, 4.506], [-12.04, 4.634, 4.506], [-14.047, 1.158, 4.506], [-8.027, 4.634, 4.506], [-10.033, 1.158, 4.506], [-4.013, 4.634, 4.506], [-6.02, 1.158, 4.506], [-14.047, 5.793, 5.325], [0.0, 2.317, 5.325], [-10.033, 5.793, 5.325], [-12.04, 2.317, 5.325], [-6.02, 5.793, 5.325], [-8.027, 2.317, 5.325], [-2.007, 5.793, 5.325], [-4.013, 2.317, 5.325], [-14.036, 5.824, 7.752], [-2.071, 5.834, 7.753], [-16.029, 2.38, 7.774], [-8.031, 2.259, 7.797], [-10.081, 5.749, 7.801], [-3.995, 2.276, 7.813], [-6.031, 5.793, 7.813], [-12.002, 2.28, 7.836], [-0.029, 0.034, 8.446], [-6.01, 3.454, 8.552], [-2.003, 3.533, 8.559], [-13.995, 3.522, 8.578], [-8.088, 6.886, 8.659], [-9.989, 3.446, 8.69], [-12.074, 6.903, 8.727], [-4.031, 6.92, 8.756], [-0.055, 0.269, 10.849], [-5.91, 3.611, 10.991], [-2.071, 3.73, 11.004], [-13.805, 3.677, 11.03], [-8.484, 6.805, 11.117], [-9.656, 3.434, 11.198], [-12.436, 6.563, 11.222], [-3.768, 6.705, 11.274], [-14.062, 1.388, 11.809], [-2.048, 1.458, 11.833], [-7.702, 2.028, 11.808], [-14.614, 5.66, 12.135], [-10.41, 5.728, 12.223], [-16.022, 3.39, 12.268], [-7.669, 4.78, 12.324], [-4.016, 4.444, 12.304], [-1.446, 5.725, 12.345], [-4.877, 1.729, 12.352], [-11.82, 3.154, 12.423], [-6.25, 6.749, 12.965], [-10.843, 0.968, 13.347], [-0.122, 1.191, 13.433], [-9.406, 3.045, 13.923], [-3.085, 2.366, 13.982], [-6.643, 2.708, 13.982], [-13.433, 2.151, 14.078], [-2.981, 5.446, 14.496], [-13.751, 5.452, 14.524], [-8.744, 5.599, 14.505], [-5.629, 4.946, 14.696], [-11.318, 4.929, 14.772], [-0.209, 4.983, 14.811], [-4.349, 0.654, 15.383], [-6.964, 0.456, 15.388], [-1.629, 0.595, 15.374], [-12.253, 0.567, 15.623], [-9.599, 0.797, 15.572], [-14.968, 0.655, 15.485], [-2.366, 3.335, 16.144], [-13.268, 3.308, 16.235], [-7.771, 3.14, 16.152], [-15.907, 2.901, 16.264], [-10.667, 2.945, 16.283], [-5.122, 2.876, 16.359], [-1.344, 5.466, 17.047], [-12.049, 5.392, 17.111], [-6.734, 5.328, 16.986], [-14.798, 5.444, 17.223], [-9.368, 5.362, 17.032], [-4.086, 5.333, 17.075], [-2.978, 0.913, 17.597], [-13.638, 0.942, 17.784], [-8.175, 0.934, 17.753], [-0.356, 0.74, 17.987], [-10.854, 0.512, 18.128], [-5.594, 0.509, 18.113], [-1.33, 3.295, 18.79], [-12.038, 3.037, 18.75], [-6.669, 3.097, 18.652], [-14.723, 3.082, 18.668], [-9.382, 3.074, 18.551], [-3.981, 2.968, 18.629], [-2.376, 5.906, 19.335], [-13.041, 5.619, 19.361], [-7.618, 5.715, 19.348], [-15.829, 5.316, 19.621], [-10.396, 5.22, 19.554], [-5.014, 5.269, 19.548], [-1.238, 1.013, 20.312], [-11.962, 0.838, 20.285], [-6.531, 0.926, 20.413], [-14.66, 0.819, 20.255], [-9.129, 0.926, 20.329], [-3.901, 1.007, 20.6], [-2.713, 3.385, 20.933], [-13.383, 3.402, 21.01], [-8.12, 3.374, 20.839], [0.025, 3.098, 21.272], [-10.814, 2.961, 21.297], [-5.536, 3.206, 21.164]]}, "structure_relaxed_in_r2scan": {"lattice_angstrom": [[0.0, 6.951, 0.0], [-16.053, 0.0, 0.0], [3.226, -2.317, 38.285]], "species": ["Pt", "Pt", "Pt", "Pt", "Pt", "Pt", "Pt", "Ga", "Pt", "Pt", "Ga", "Ga", "Pt", "Ga", "Ga", "Ga", "Pt", "Ga", "Ga", "Ga", "Pt", "Pt", "Ge", "Pt", "Ge", "Pt", "Pt", "Pt", "Pt", "Ge", "Pt", "Pt", "Ge", "Ge", "Ge", "Ge", "Ge", "Ge", "Ge", "Pt", "Ge", "Ge", "Ge", "Ge", "Ge", "Ge", "Ge", "Ge", "Ge", "Ge", "Ge", "Ge", "Ge", "Ge", "Ge", "Ge", "Ge", "Ge", "Ge", "Ge", "Ge", "Ge", "Ge", "Ge", "Ge", "Ge", "Ge", "Ge", "Ge", "Ge", "Ge", "Ge", "Ge", "Ge", "Ge", "Ge", "Ge", "Ge", "Ge", "Ge", "Ge", "Ge", "Ge", "Ge", "Ge", "Ge", "Ge", "Ge", "Ge", "Ge", "Ge", "Ge", "Ge", "Ge", "Ge", "Ge", "Ge", "Ge", "Ge", "Ge", "Ge", "Ge", "Ge", "Ge", "Ge", "Ge", "Ge", "Ge", "Ge", "Ge", "Ge", "Ge", "Ge", "Ge", "Ge", "Ge", "Ge", "Ge", "Ge", "Ge", "Ge", "Ge", "Ge", "Ge", "Ge", "Ge", "Ge", "Ge", "Ge", "Ge", "Ge", "Ge", "Ge", "Ge", "Ge", "Ge", "Ge", "Ge", "Ge", "Ge", "Ge", "Ge", "Ge", "Ge", "Ge", "Ge", "Ge", "Ge", "Pt", "Pt", "Pt", "Pt", "Pt", "Pt", "Pt", "Pt", "Pt", "Pt", "Pt", "Ga", "Ga", "Ga", "Pt", "Ga", "Ga", "Ga", "Ga", "Ga", "Ga", "Pt", "Pt", "Pt", "Pt", "Pt", "Pt", "Pt", "Pt", "Pt", "Pt", "Pt", "Pt", "Ga", "Ga", "Ga", "Ga", "Ga", "Ga", "Pt", "Pt", "Pt", "Ga", "Ga", "Ga", "Pt", "Pt", "Pt", "Pt", "Pt", "Pt", "Pt", "Pt", "Pt", "Pt", "Pt", "Pt", "Ga", "Ga", "Ga", "Ga", "Ga", "Ga", "Pt", "Pt", "Pt", "Ga", "Ga", "Ga", "Pt", "Pt", "Pt"], "cartesian_positions_angstrom": [[-1.668, 0.83, -16.618], [-6.993, 0.852, -16.508], [-15.029, 1.068, -16.51], [-12.356, 0.832, -16.504], [-9.687, 1.178, -16.233], [-4.312, 0.992, -16.234], [-0.111, 3.718, -15.769], [-13.475, 3.193, -15.656], [-5.109, 3.612, -15.607], [-10.879, 3.951, -15.561], [-2.668, 2.986, -15.456], [-8.263, 3.189, -15.318], [-6.946, 5.515, -14.895], [-13.409, 6.194, -14.815], [-9.501, 5.916, -14.759], [-4.244, 5.818, -14.668], [-1.65, 5.884, -14.533], [-0.402, 1.11, -14.394], [-11.265, 1.657, -14.318], [-5.677, 1.604, -14.189], [-8.007, 0.924, -13.933], [-13.958, 1.487, -13.853], [-15.743, 4.778, -13.601], [-3.403, 0.8, -13.267], [-11.71, 4.744, -13.256], [-1.452, 3.118, -13.236], [-7.326, 3.517, -12.955], [-4.366, 3.398, -12.747], [-10.347, 6.859, -12.6], [-5.845, 5.432, -12.591], [-13.999, 5.826, -12.279], [-12.053, 2.481, -12.054], [-1.946, 6.174, -12.016], [-15.537, 2.182, -11.979], [-8.725, 1.772, -11.73], [-8.784, 5.149, -11.71], [-2.533, 3.906, -11.188], [-4.628, 0.495, -11.114], [-12.289, 0.208, -11.096], [-7.195, 6.962, -11.09], [-13.873, 3.698, -10.996], [-15.844, 6.908, -11.011], [-5.994, 2.642, -10.974], [-10.233, 3.39, -10.736], [-7.913, 6.939, -8.725], [-2.054, 3.508, -8.735], [-4.026, 0.032, -8.685], [-12.01, 0.03, -8.644], [-6.043, 3.42, -8.61], [-14.061, 3.538, -8.558], [-16.014, 0.025, -8.581], [-10.063, 3.458, -8.353], [-2.008, 1.181, -7.853], [-4.041, 4.639, -7.838], [-0.05, 4.652, -7.801], [-9.965, 1.083, -7.796], [-8.008, 4.65, -7.79], [-14.008, 1.186, -7.784], [-12.077, 4.686, -7.739], [-5.998, 1.137, -7.727], [-6.02, 1.158, -5.325], [-8.027, 4.634, -5.325], [-2.007, 1.158, -5.325], [-4.013, 4.634, -5.325], [-14.047, 1.158, -5.325], [0.0, 4.634, -5.325], [-10.033, 1.158, -5.325], [-12.04, 4.634, -5.325], [-4.013, 2.317, -4.506], [-6.02, 5.793, -4.506], [0.0, 2.317, -4.506], [-2.007, 5.793, -4.506], [-12.04, 2.317, -4.506], [-14.047, 5.793, -4.506], [-8.027, 2.317, -4.506], [-10.033, 5.793, -4.506], [-4.013, 2.317, -2.048], [-6.02, 5.793, -2.048], [0.0, 2.317, -2.048], [-2.007, 5.793, -2.048], [-12.04, 2.317, -2.048], [-14.047, 5.793, -2.048], [-8.027, 2.317, -2.048], [-10.033, 5.793, -2.048], [-2.007, 3.476, -1.229], [-4.013, 6.951, -1.229], [-14.047, 3.476, -1.229], [0.0, 6.951, -1.229], [-10.033, 3.476, -1.229], [-12.04, 6.951, -1.229], [-6.02, 3.476, -1.229], [-8.027, 6.951, -1.229], [-2.007, 3.476, 1.229], [-4.013, 6.951, 1.229], [-14.047, 3.476, 1.229], [0.0, 6.951, 1.229], [-10.033, 3.476, 1.229], [-12.04, 6.951, 1.229], [-6.02, 3.476, 1.229], [-8.027, 6.951, 1.229], [0.0, 4.634, 2.048], [-2.007, 1.158, 2.048], [-12.04, 4.634, 2.048], [-14.047, 1.158, 2.048], [-8.027, 4.634, 2.048], [-10.033, 1.158, 2.048], [-4.013, 4.634, 2.048], [-6.02, 1.158, 2.048], [0.0, 4.634, 4.506], [-2.007, 1.158, 4.506], [-12.04, 4.634, 4.506], [-14.047, 1.158, 4.506], [-8.027, 4.634, 4.506], [-10.033, 1.158, 4.506], [-4.013, 4.634, 4.506], [-6.02, 1.158, 4.506], [-14.047, 5.793, 5.325], [0.0, 2.317, 5.325], [-10.033, 5.793, 5.325], [-12.04, 2.317, 5.325], [-6.02, 5.793, 5.325], [-8.027, 2.317, 5.325], [-2.007, 5.793, 5.325], [-4.013, 2.317, 5.325], [-14.023, 5.817, 7.752], [-2.055, 5.82, 7.755], [-16.033, 2.368, 7.784], [-8.01, 2.268, 7.799], [-10.067, 5.76, 7.791], [-3.992, 2.276, 7.82], [-6.017, 5.786, 7.802], [-11.981, 2.283, 7.825], [-0.011, 0.014, 8.446], [-5.999, 3.455, 8.565], [-2.002, 3.517, 8.573], [-13.983, 3.498, 8.535], [-8.065, 6.882, 8.632], [-9.97, 3.454, 8.661], [-12.059, 6.911, 8.698], [-4.018, 6.909, 8.737], [-0.093, 0.216, 10.853], [-5.909, 3.647, 11.01], [-2.077, 3.707, 11.027], [-13.8, 3.621, 10.986], [-8.485, 6.81, 11.089], [-9.674, 3.42, 11.172], [-12.401, 6.604, 11.188], [-3.819, 6.669, 11.246], [-14.065, 1.358, 11.748], [-2.092, 1.405, 11.774], [-7.718, 2.035, 11.736], [-14.55, 5.617, 12.056], [-10.416, 5.738, 12.216], [-16.006, 3.367, 12.228], [-7.695, 4.801, 12.324], [-3.998, 4.44, 12.314], [-1.41, 5.687, 12.401], [-4.907, 1.708, 12.31], [-11.812, 3.131, 12.394], [-6.281, 6.767, 12.958], [-10.779, 0.973, 13.331], [-0.158, 1.129, 13.354], [-9.387, 3.091, 13.921], [-3.142, 2.334, 13.94], [-6.653, 2.749, 13.897], [-13.416, 2.07, 14.023], [-3.004, 5.434, 14.498], [-13.827, 5.382, 14.49], [-8.785, 5.637, 14.484], [-5.616, 4.959, 14.69], [-11.402, 4.913, 14.68], [-0.275, 4.956, 14.869], [-4.349, 0.64, 15.422], [-6.962, 0.464, 15.386], [-1.631, 0.637, 15.367], [-12.244, 0.558, 15.629], [-9.597, 0.838, 15.575], [-14.975, 0.61, 15.389], [-2.434, 3.292, 16.13], [-13.316, 3.299, 16.157], [-7.701, 3.166, 16.116], [-15.967, 2.818, 16.232], [-10.71, 2.964, 16.198], [-5.126, 2.876, 16.343], [-1.383, 5.417, 17.059], [-11.998, 5.346, 17.063], [-6.704, 5.357, 16.982], [-14.804, 5.424, 17.176], [-9.3, 5.41, 17.012], [-4.064, 5.326, 17.139], [-2.979, 0.888, 17.61], [-13.68, 0.88, 17.738], [-8.174, 0.925, 17.74], [-0.359, 0.657, 17.965], [-10.862, 0.494, 18.117], [-5.607, 0.492, 18.138], [-1.346, 3.246, 18.786], [-12.047, 3.067, 18.685], [-6.69, 3.103, 18.661], [-14.743, 3.032, 18.571], [-9.405, 3.085, 18.424], [-4.011, 2.926, 18.636], [-2.306, 5.885, 19.404], [-13.022, 5.713, 19.28], [-7.598, 5.73, 19.394], [-15.821, 5.262, 19.551], [-10.376, 5.222, 19.532], [-5.011, 5.252, 19.563], [-1.194, 1.021, 20.293], [-11.945, 0.891, 20.274], [-6.523, 0.932, 20.438], [-14.65, 0.874, 20.274], [-9.104, 1.002, 20.289], [-3.87, 0.98, 20.584], [-2.72, 3.384, 20.938], [-13.407, 3.36, 20.903], [-8.137, 3.406, 20.792], [-0.01, 3.101, 21.314], [-10.835, 3.028, 21.262], [-5.522, 3.188, 21.161]]}}], "notes_on_the_results": {"notes": ["in 1 of its 2 cells the two crystals have mixed, so the interface isn't abrupt: the barrier there is that of the mixed layer found, and not of the contact's own crystal and face, and the interface energy includes the heat of that reaction, as far as this thin cell and short search let it go", "the search could add or remove atoms at the chemical potentials given, as if from a reservoir, and the interface energy includes what that gained; had the two crystals been their only source, with pure elements left over, the same cells would give 0.54 J/m², or less if those elements reacted in turn"]}, "run_times": ["structure search with the learned potential PET-MAD, 2 runs (214 to 220 atoms): 1,178 to 1,186 s each on 16 vCPUs (AMD EPYC).", "r²SCAN relaxation in our DFT code, 2 runs (214 to 220 atoms): 411 to 465 s each on 60 vCPUs (Intel Xeon).", "r²SCAN single point in our DFT code (214 atoms): 814 s on 60 vCPUs (Intel Xeon).", "r²SCAN single point in our DFT code (220 atoms): 210 s on 60 vCPUs (AMD EPYC)."]}